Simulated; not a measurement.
{"formula": "CaAu2Sn2", "space_group": "P4/nmm", "property": "Mössbauer parameters", "of": {"nucleus": "197Au"}, "method": {"name": "r²SCAN", "program": "dft", "known_error": "Those of linear gold(I) were 11 to 38% too small, and those of square-planar gold(III) up to 1.9 mm/s off, most of all where the measured one is near zero."}, "notes": ["Spin–orbit coupling is left out, which can move the gradients at and beside Au and Sn. In our tests it moved some heavy elements' by next to nothing, and Bi's in Bi₂Se₃ by over half.", "The line was fitted to shifts from −1.47 to +2.45 mm/s, so one outside that range may be further off."], "caution": "Some of these results are doubtful; see the notes after them.", "values": {"sites": {"Au1": {"isomer_shift_mm_per_s": null, "quadrupole_splitting_mm_per_s": -0.79, "Vzz_1e21_V_per_m2": -7.49, "asymmetry": 0, "Vzz_axis": "along c"}, "Au2": {"isomer_shift_mm_per_s": null, "quadrupole_splitting_mm_per_s": -0.91, "Vzz_1e21_V_per_m2": -8.54, "asymmetry": 0, "Vzz_axis": "along c (towards a neighbouring Sn)"}}}, "structure": {"origin_choice": 2, "cell": {"a": 4.587, "c": 11.525}, "sites": [["Ca", "2c", 0.25, 0.25, 0.2322], ["Au", "2a", 0.75, 0.25, 0], ["Au", "2c", 0.25, 0.25, 0.6404], ["Sn", "2b", 0.75, 0.25, 0.5], ["Sn", "2c", 0.25, 0.25, 0.8687]], "relaxed_in": "r²SCAN", "starting_structure": "a calculated one from the Open Quantum Materials Database"}, "ground_state": {"method": "r²SCAN", "program": "dft", "energy_above_hull_meV_per_atom": 38, "magnetic_order": "none"}, "notes_on_the_results": {"notes": ["The parameters are for atoms at rest. Velocities are for the γ ray of 77.3 keV. The splitting has the sign of eQVzz, for the ground level's tabulated quadrupole moment Q of +547 mb (Stone, IAEA, INDC(NDS)-0833, 2021). A site's number counts its element's sites in the structure's order.", "At Au1 the isomer shift comes out as +2.30 mm/s.", "At Au1, a coarser mesh of k-points changes the quadrupole splitting by 0.07 mm/s.", "At Au2 the isomer shift comes out as +3.41 mm/s.", "At Au2, a coarser mesh of k-points changes the quadrupole splitting by 0.07 mm/s.", "By Löwdin's projections in the DFT code, Au1's d orbitals hold 9.67 electrons, and dxy + dx²−y² − (dxz + dyz)/2 − dz² is +0.02, with z along the axis of Vzz; Au2's d orbitals hold 9.63 electrons, and dxy + dx²−y² − (dxz + dyz)/2 − dz² is +0.01, with z along the axis of Vzz. These counts move charge from anions to cations, so they compare only between sites with like neighbours, and to about 0.03 electron. A positive imbalance makes Vzz more positive, but uneven p orbitals, which aren't counted, often outweigh it.", "The isomer shift is against a source in Pt, from the density at the nucleus by a straight line that is fitted to the measured shifts of 12 sites. It misses those by nearly a fifth of their range, so the shift isn't given as a value."]}, "run_times": {"this_property": ["r²SCAN single point with electric field gradients (10 atoms, 1,620 k-points): 2.8 min on 4 vCPUs (Intel Xeon).", "r²SCAN single point with electric field gradients on a coarser k-mesh as a check (10 atoms, 768 k-points): 84 s on 4 vCPUs (Intel Xeon).", "r²SCAN single point (10 atoms, 384 k-points): 59 s on 4 vCPUs (Intel Xeon).", "Together these used 21 vCPU-minutes."]}}